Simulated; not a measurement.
{"formula": "AuZr4N3", "space_group": "P6_3/mmc", "property": "Mössbauer parameters", "of": {"nucleus": "197Au"}, "method": {"name": "r²SCAN", "program": "dft", "known_error": "Those of linear gold(I) were 11 to 38% too small, and those of square-planar gold(III) up to 1.9 mm/s off, most of all where the measured one is near zero."}, "notes": ["Spin–orbit coupling is left out, which can move the gradients at and beside Au. In our tests it moved some heavy elements' by next to nothing, and Bi's in Bi₂Se₃ by over half.", "The line was fitted to shifts from −1.47 to +2.45 mm/s, so one outside that range may be further off."], "values": {"sites": {"Au": {"isomer_shift_mm_per_s": null, "quadrupole_splitting_mm_per_s": -4.92, "Vzz_1e21_V_per_m2": -46.4, "asymmetry": 0, "Vzz_axis": "along c"}}}, "structure": {"cell": {"a": 3.268, "c": 24.647}, "sites": [["Au", "2c", "1/3", "2/3", 0.25], ["Zr", "4e", 0, 0, 0.1582], ["Zr", "4f", "1/3", "2/3", 0.0547], ["N", "2a", 0, 0, 0], ["N", "4f", "1/3", "2/3", 0.6068]], "relaxed_in": "r²SCAN", "starting_structure": "a calculated one from the Open Quantum Materials Database"}, "ground_state": {"method": "r²SCAN", "program": "dft", "energy_above_hull_meV_per_atom": 74, "magnetic_order": "none"}, "notes_on_the_results": {"notes": ["The parameters are for atoms at rest. Velocities are for the γ ray of 77.3 keV. The splitting has the sign of eQVzz, for the ground level's tabulated quadrupole moment Q of +547 mb (Stone, IAEA, INDC(NDS)-0833, 2021).", "At Au the isomer shift comes out as +5.50 mm/s.", "By Löwdin's projections in the DFT code, Au's d orbitals hold 9.57 electrons, and dxy + dx²−y² − (dxz + dyz)/2 − dz² is +0.08, with z along the axis of Vzz. These counts move charge from anions to cations, so they compare only between sites with like neighbours, and to about 0.03 electron. A positive imbalance makes Vzz more positive, but uneven p orbitals, which aren't counted, often outweigh it.", "The isomer shift is against a source in Pt, from the density at the nucleus by a straight line that is fitted to the measured shifts of 12 sites. It misses those by nearly a fifth of their range, so the shift isn't given as a value."]}, "run_times": {"this_property": ["r²SCAN single point with electric field gradients (16 atoms, 1,083 k-points): 1.7 min on 4 vCPUs (Intel Xeon).", "r²SCAN single point with electric field gradients on a coarser k-mesh as a check (16 atoms, 450 k-points): 16 s on 4 vCPUs (Intel Xeon).", "r²SCAN single point (16 atoms, 450 k-points): 55 s on 4 vCPUs (Intel Xeon).", "Together these used 12 vCPU-minutes."]}}